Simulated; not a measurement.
{"step": "RuF5* → RuF4* + F*", "face": "RuAl(100)", "about": "Part of a network of reactions for the thermal atomic layer deposition of RuAl on itself. The slab was cut from the crystal at rev-vdW-DF2's lattice (a = 2.993 Å), and is 8.8 Å thick, with its lowest 57% of atoms held and Al outermost. In rev-vdW-DF2 it had the lowest surface energy of 8 endings of 5 low-index faces that aren't polar, each in its smallest cell, at chemical potentials midway between those of the film's equilibria with its two neighbouring solids. In rev-vdW-DF2's tests of this slab with Cl, CO and an adatom, a finer k-mesh than the energies' moved an energy of adsorption by up to 0.02 eV (0.9%), a wider cell (where the site was the same) by 0.02 eV (0.9%), and more held layers by 0.02 eV (1.2%), where the percentages are of those energies' mean size.", "method": "Plane-wave PAW DFT in our DFT code. rev-vdW-DF2 made the structures and vibrations, from starts that learned potentials proposed, and r²SCAN+rVV10, optB88-vdW and RPBE are single points on those structures. optB88-vdW is close kin to rev-vdW-DF2, so their agreement shows little, and RPBE has no dispersion, so it binds large fragments too weakly. A star marks what is adsorbed. Each fragment is alone in its cell on a clean face, where a film that grows is crowded and rough. Energies are electronic, with no zero-point energy unless they say so. The slab is Al48Ru36, with its lowest 48 atoms held, in a cell of 1.07 nm² by 25 Å, with a dipole correction. Its k-mesh is 2×2 shifted for structures and 3×3 for energies, which are extrapolated from a Gaussian smearing of 0.2 eV. Each energy had a search for lower electronic states. rev-vdW-DF2's also tested for a magnet, and the other methods have spin only where it found one. Wavenumbers are with the slab held still, so by the reduced mass the stretch of a bond to one of its atoms is too low, by up to about half where that atom is much the lighter. Reactants and products are each at their lowest found, and apart, from runs that aren't among those timed here. For a metal complex that any cycle doses, a whole silane, H2, O2, O3 and N2O, that is only among the forms in which it lands from the gas. Free molecules and solids were relaxed in rev-vdW-DF2 too, in cells and meshes of their own, and each method has one cutoff for them and the slab. Atoms count as bonded within 1.22 times the sum of their covalent radii plus 0.1 Å, and hollows of different stacking aren't told apart.", "search": "The learned potential PET-MAD began 18 scans and 40 guesses with the bonds half made, and refined the lowest, which it also tried at 24 other places. Another learned potential climbed from 32 copies of the lowest tops. DFT tried 2 of the lowest paths, and a lower one may exist. Moves between sites and conformers are taken to be faster than the step. One calculator jumped between all these structures, which is the likely cause of any warning on its trajectory's energy.", "known_errors": ["Against 15 barriers of small molecules on Ru, Rh, Ir and NiAl, derived from measurements (three are those of functionals that match molecular beams, one of them RPBE), the mean absolute error was 0.41 eV (46% of the mean size) in rev-vdW-DF2, 0.50 (55%) in r²SCAN+rVV10, 0.35 (39%) in optB88-vdW and 0.16 (18%) in RPBE. On average rev-vdW-DF2 put the 7 from the gas 0.56 eV (77%) too low, the 5 splittings on the surface 0.29 eV (31%) too low and the 3 recombinations 0.28 eV (22%) too high. In rev-vdW-DF2, 29 differences between them of over 0.2 eV (0.87 on average) were 58% off, and 86% had the right sign. So rev-vdW-DF2 missed our pass mark (0.2 eV and 25%, with differences under 50% off and 85% right in sign). RPBE met it. Trends between faces are barely tested. No measured case had a halogen, a precursor or a large ligand, or was on Mo or a silicide.", "In all 26 whole reactions that were checked against tabulated enthalpies (of metal halides, carbonyls and RuO₄), all four methods put the way from the gaseous precursor to the film too far uphill, by a mean 1.6 to 1.9 eV a molecule (47% to 57% of the mean size). Their spread doesn't show this error, and how it's shared among the steps is unknown.", "A random 162 steps were searched again on PET-MAD alone, about three times as hard and from another seed. In rev-vdW-DF2 its top was over 0.1 eV lower (about 14% of a typical barrier) in 24, and that much higher in 11. Only 10 of the lower ones were converged saddles that lead to the products, and those were at most 0.5 eV lower.", "As a test of the program alone, VASP made r²SCAN+rVV10 single points on the same structures for 1099 steps of smaller fragments without spin. Its barriers differed from our DFT code's by a mean 0.004 eV (0.6% of their mean size), and by at most 0.03."], "outcome": "The top is a saddle that was converged on DFT's forces, with a negative curvature along its mode. DFT relaxations from its two sides gave the structures before and after it. Those could stop at 0.05 eV/Å, so either may be a shelf and no true minimum.", "top_above_the_reactants_eV": {"rev-vdW-DF2": 0.65, "r²SCAN+rVV10": 0.72, "optB88-vdW": 0.62, "RPBE": 0.56, "range": "0.16 eV, 25% of their mean size (0.10 eV without RPBE)"}, "top_above_the_free_molecule_eV": {"rev-vdW-DF2": -8.28, "r²SCAN+rVV10": -8.49, "optB88-vdW": -8.57, "RPBE": -7.21, "range": "1.36 eV, 17% of their mean size (0.29 eV without RPBE)", "signs": "agree"}, "reaction_energy_eV": {"rev-vdW-DF2": -1.83, "r²SCAN+rVV10": -1.8, "optB88-vdW": -1.89, "RPBE": -1.83, "range": "0.09 eV, 5% of their mean size (0.09 eV without RPBE)", "signs": "agree"}, "rates": {"about": "By transition-state theory, at kT/h over the highest in free energy of the top and the two sides, with no tunnelling, diffusion or count of equivalent paths. Where two fragments meet, a constant is per site, and is to be multiplied by both coverages. The adsorbate's atoms vibrate harmonically on a rigid slab, with imaginary modes and those under 50 cm⁻¹ raised to that, which understates the entropy of what is loosely bound.", "°C": [200, 300, 400], "forward": {"rev-vdW-DF2_zero_point_change_to_the_top_eV": -0.04, "rev-vdW-DF2_prefactor_over_the_top_at_300_°C_per_s": "2.5e+13", "log10_rate_constant_per_s": {"rev-vdW-DF2": [6.9, 8.1, 8.9], "r²SCAN+rVV10": [6.1, 7.4, 8.3], "optB88-vdW": [7.1, 8.3, 9.1], "RPBE": [7.8, 8.8, 9.6], "range": [1.7, 1.4, 1.3], "range_without_RPBE": [1.0, 0.9, 0.8]}}, "backward": {"rev-vdW-DF2_zero_point_change_to_the_top_eV": -0.03, "rev-vdW-DF2_prefactor_over_the_top_at_300_°C_per_s": "1.1e+13", "log10_rate_constant_per_s": {"rev-vdW-DF2": [-13.0, -8.5, -5.2], "r²SCAN+rVV10": [-13.6, -8.9, -5.6], "optB88-vdW": [-13.5, -8.8, -5.5], "RPBE": [-12.2, -7.7, -4.6], "range": [1.4, 1.2, 1.0], "range_without_RPBE": [0.6, 0.4, 0.4]}}, "from_the_gas": {"about": "Of an ideal gas that is trapped at every collision, and then either leaves or takes this step, on 15 sites a nm².", "collisions_per_site_and_s_at_10_Pa": [5800.0, 5200.0, 4800.0], "log10_chance_per_collision": {"rev-vdW-DF2": [0.0, 0.0, 0.0], "r²SCAN+rVV10": [0.0, 0.0, 0.0], "optB88-vdW": [0.0, 0.0, 0.0], "RPBE": [0.0, 0.0, 0.0], "range": [0.0, 0.0, 0.0], "range_without_RPBE": [0.0, 0.0, 0.0]}}}, "in_rev-vdW-DF2": {"apart": {"RuF5*": "Ru to 4 Al and 1 Ru; F to 1 Al (×4)", "RuF4*": "Ru to 4 Al and 1 Ru; F to 1 Al (×4)", "F*": "F to 1 Al"}, "along_the_path": {"before": {"eV_against_the_top_on_the_structures_mesh": -0.65, "parting_Ru1–F3_Å": 2.11, "bonded": "Ru to 4 Al and 1 Ru; F to 1 Al (×4)"}, "top": {"eV_against_the_top_on_the_structures_mesh": 0.0, "parting_Ru1–F3_Å": 2.79, "bonded": "Ru to 4 Al and 1 Ru; F to 1 Al (×4)"}, "after": {"eV_against_the_top_on_the_structures_mesh": -2.23, "parting_Ru1–F3_Å": 4.87, "bonded": "Ru to 4 Al and 1 Ru; F to 1 Al (×5)"}}, "at_the_top": {"bonds_to_the_slab_Å": {"Ru1–Al(s)": [2.56, 2.7, 2.77, 2.93], "Ru1–Ru(s)": [3.12], "F2–Al(s)": [1.76], "F3–Al(s)": [1.79], "F5–Al(s)": [1.78], "F6–Al(s)": [1.78]}, "own_bonds_Å": {"Ru1–F2": 2.13, "Ru1–F4": 1.91, "Ru1–F5": 2.13, "Ru1–F6": 2.12}, "bader_charge_e": -3.33, "bader_charges_e": {"Ru1": 0.6, "F2": -0.82, "F3": -0.9, "F4": -0.58, "F5": -0.82, "F6": -0.81}, "work_function_eV": {"clean": 3.36, "with_it": 5.49}, "d_band_centre_of_the_bonded_atoms_when_clean_eV": -1.24, "moment_of_the_cell_μB": 0.23, "largest_move_of_a_slab_atom_Å": 0.21, "wavenumbers_cm-1": "184i 58 63 97 108 122 146 155 164 190 289 340 350 440 461 462 466 576", "structure_Å": "Ru1 0.00 0.00 1.91; F2 0.53 -2.07 1.88; F3 -1.11 2.55 1.68; F4 -0.11 0.39 3.77; F5 2.11 0.34 1.97; F6 -2.05 -0.52 1.95; Ru(s) 0.11 -0.19 -1.20; Al(s) -0.36 1.88 0.20; Al(s) 2.17 0.25 0.19; Al(s) -1.97 -0.59 0.17; Al(s) 0.53 -2.27 0.13"}}, "doubts": ["Some of these results are doubtful; see the notes after them."], "notes_on_the_results": {"doubts": ["On PET-MAD the molecule broke as it landed in 50 of 112 tries, so it probably also has a faster way to split than this one."]}, "run_times": ["a search for a fragment's poses with the learned potential PET-MAD (90 atoms): 1,112 s on 16 vCPUs (Intel Xeon).", "a search for a step's saddles with the learned potential PET-MAD (90 atoms): 669 s on 16 vCPUs (AMD EPYC).", "rev-vdW-DF2 search for a saddle and its ends in our DFT code, with the learned potential PET-MAD choosing the steps, 2 runs (90 atoms): 842 to 930 s each on 16 vCPUs (AMD EPYC, Intel Xeon).", "rev-vdW-DF2 relaxation of a slab in our DFT code (84 atoms): 28 s on 16 vCPUs (AMD EPYC).", "rev-vdW-DF2 single point on a slab in our DFT code, with a search for lower electronic states, 3 runs (84 to 90 atoms): 19 to 433 s each on 16 vCPUs (AMD EPYC).", "r²SCAN+rVV10 single point on a slab in our DFT code, with a search for lower electronic states, 2 runs (84 to 90 atoms): 89 to 951 s each on 16 vCPUs (AMD EPYC).", "optB88-vdW single point on a slab in our DFT code, with a search for lower electronic states, 2 runs (84 to 90 atoms): 42 to 450 s each on 16 vCPUs (AMD EPYC, Intel Xeon).", "RPBE single point on a slab in our DFT code, with a search for lower electronic states, 2 runs (84 to 90 atoms): 21 to 332 s each on 16 vCPUs (AMD EPYC).", "searches for saddles and their ends with a learned potential, and not DFT (90 atoms): 22 s on one shared H100.", "rev-vdW-DF2 force constants of an adsorbate by finite differences in our DFT code (90 atoms): 374 s on 16 vCPUs (AMD EPYC)."]}